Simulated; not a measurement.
{"series": "Ni in place of Al at the dislocations of AlN", "what_changes": "the dislocation", "about": "These values are gathered from the members' own records, and the series may have further members that aren't given here. A pair of members is compared in the methods that have both. The methods disagree on it if two put it in opposite orders, each by more than any stated margin, and it's otherwise too close to tell if one is within that margin. Signs are counted likewise. A percentage is null where the mean size is within the margin. Agreement between methods doesn't show that they're right.", "quantities": [{"quantity": "the binding energy at the best place found, with the Fermi level at mid-gap unless a note says otherwise, in eV (positive for attraction)", "methods_and_checks": ["Plane-wave PAW DFT, on periodic arrays of dislocations 1 to 4 nm apart. r²SCAN relaxed the structures, and the other methods are single points. This kind of calculation missed its small check against measurements. In Si, r²SCAN binds neutral O 44% and neutral B 90% more strongly than measured, and neutral Au 53% more weakly, though measurements average over sites. A weaker check of sites, mostly against images of nitride alloys, passed with 9 of 10: in eight cases in GaN, AlN and diamond (four from one experiment) r²SCAN puts the solute on the observed side of the core, as its size alone would, and in GaN it picks the dislocation that gathers more Al, but not the one that gathers more Mg. Binding energies in other hosts, and the charge levels, are unchecked."], "members": [{"member": "perfect basal screw dislocation (shuffle set)", "note": "Its charge is −1 at the core and −1 in the perfect crystal.", "r²SCAN": 1.2, "HSE06": 1.14, "dielectric-dependent r²SCAN hybrid": 1.15}, {"member": "threading edge (a-type) dislocation (4 ring)", "note": "Its charge is −1 at the core and −1 in the perfect crystal. Its record lists doubts.", "r²SCAN": 1.59, "HSE06": 1.51, "dielectric-dependent r²SCAN hybrid": 1.38}, {"member": "threading screw (c-type) dislocation", "note": "Its charge is −1 at the core and −1 in the perfect crystal. Its record lists doubts.", "r²SCAN": 2.72, "HSE06": 2.21, "dielectric-dependent r²SCAN hybrid": 1.7}, {"member": "threading mixed (a+c) dislocation", "note": "Its charge is −1 at the core and −1 in the perfect crystal. Its record lists doubts.", "r²SCAN": 1.9, "HSE06": 1.69, "dielectric-dependent r²SCAN hybrid": 1.55}], "agreement": {"margin": 0.03, "all methods": {"on_each_member's_sign": {"agree": 4, "disagree": 0}, "on_each_pair's_order": {"agree": 6, "disagree": 0}}, "HSE06 against r²SCAN": {"on_each_member's_sign": {"agree": 4, "disagree": 0}, "on_each_pair's_order": {"agree": 6, "disagree": 0}, "mean_difference": -0.215, "mean_absolute_difference_as_percent_of_the_mean_size": 11.6, "mean_absolute_difference_in_changes_between_members_as_percent_of_their_mean_size": 30.4}, "dielectric-dependent r²SCAN hybrid against r²SCAN": {"on_each_member's_sign": {"agree": 4, "disagree": 0}, "on_each_pair's_order": {"agree": 6, "disagree": 0}, "mean_difference": -0.408, "mean_absolute_difference_as_percent_of_the_mean_size": 22.0, "mean_absolute_difference_in_changes_between_members_as_percent_of_their_mean_size": 62.6}}}]}